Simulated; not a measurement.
{"formula": "TeO2", "space_group": "P2_12_12_1", "property": "Pockels effect", "method": {"name": "r²SCAN perturbation theory for χ⁽²⁾, the Raman tensors, the Born charges and the vibrations at Γ, in a clamped cell at 0 K and at low optical frequency", "program": "The DFT code, with our own scripts for combining those by Veithen, Gonze and Ghosez's formula", "known_error": "In our tests on ten bulk crystals with gaps over 1.5 eV in r²SCAN, a main entry was typically 16% from the measured one and 0.6 to 1.3 times it, but three or four times off against films of AlN and GaN, and other entries were rougher."}, "notes": ["r is in Voigt's notation, with x, y and z along a, b and c. Symmetry gives the entries that aren't listed, and all change sign in the inverted crystal.", "Each largest value is over all polarisations of the light and directions of the field. The field's sense, which isn't given, is the one that makes r positive, and its parts' signs follow that.", "A field E changes the refractive index n by −n³rE/2.", "The values leave out spin–orbit coupling.", "The remaining notes are on the crystal's structure and ground state.", "The gap in r²SCAN is typically 20 to 30% too narrow, by our tests.", "With spin–orbit coupling a gap in r²SCAN is usually too narrow, so it needn't be nearer the real one than the gap without."], "structure": {"cell": {"a": 4.433, "b": 4.884, "c": 8.785}, "sites": [["Te", "4a", 0.1186, 0.0322, 0.3975], ["O", "4a", 0.1709, 0.2465, 0.2246], ["O", "4a", 0.2253, 0.3572, 0.5397]], "relaxed_in": "r²SCAN", "starting_structure": "a measured one from the Crystallography Open Database"}, "values": {"largest_r_pm_per_V": 1.56, "largest_n3r_pm_per_V": 15.5, "largest_n3r_over_the_permittivity_along_the_field_pm_per_V": 1.44, "of_the_largest_r": {"light_polarised": "at θ = 45° from z and φ = 90° from x", "field": "along a", "electrons_part_pm_per_V": 0.13, "ions_part_pm_per_V": 1.43, "clamped_permittivity_along_the_field": 10.7, "vibrations_that_give_most": [{"frequency_cm-1": 132, "part_pm_per_V": 1.46, "kinetic_energy": "88% on Te and 12% on O"}, {"frequency_cm-1": 425, "part_pm_per_V": -0.54, "kinetic_energy": "85% on O and 15% on Te"}, {"frequency_cm-1": 311, "part_pm_per_V": 0.41, "kinetic_energy": "95% on O"}]}, "r_pm_per_V": {"r41": 1.56, "r52": 0.97, "r63": 0.8}, "electrons_parts_pm_per_V": {"r41": 0.13, "r52": 0.13, "r63": 0.14}, "ions_parts_pm_per_V": {"r41": 1.43, "r52": 0.85, "r63": 0.66}, "refractive_indices_for_light_polarised": {"along a": 2.108, "along b": 2.092, "along c": 2.206}}, "measured": ["Measured on TeO2 (P41212): refractive index 2.26 (in the basal plane).", "Measured on TeO2 (P41212): refractive index 2.412 (single crystal, at 633 nm, along c).", "Measured on TeO2 (paratellurite, P41212): refractive index 2.43 (single crystal, at 589.3 nm, along c).", "Measured on TeO2 (tetragonal, P41212): refractive index 2.4295 (at 589 nm, along c)."], "ground_state": {"method": "r²SCAN", "program": "dft", "energy_above_hull_meV_per_atom": 0, "magnetic_order": "none"}, "notes_on_the_results": {"notes": ["The electrons' response keeps r²SCAN's own gap, which is about 3.7 eV on its k-mesh, though a mesh can miss the band edges. The cell is clamped, as above its acoustic resonances, so the part that a piezoelectric strain adds is left out.", "The product n³r is largest for about the same light and field as r.", "The ratio of n³r to the clamped permittivity along the field is largest for about the same light and field as r."]}, "run_times": {"this_property": ["r²SCAN DFPT Raman tensors and χ⁽²⁾ with their ground state (12 atoms, 32 k-points, 192-point k-mesh for the field's response in a reduced basis): 11 min on 16 vCPUs (AMD EPYC).", "r²SCAN DFPT Γ-point phonons, permittivity and Born charges with their ground state (12 atoms, 48 k-points, 192-point k-mesh for the field's response in a reduced basis): 3.4 min on 16 vCPUs (Intel Xeon).", "Together these used 3.9 vCPU-hours."]}}